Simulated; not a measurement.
{"formula": "Li4Pd3", "space_group": "I4/mmm", "property": "relaxed structure and formation energy", "method": {"name": "r²SCAN", "program": "dft", "known_error": "On alloys and other crystals with few anions or none in our tests, it missed measured formation enthalpies by 0.05 eV per atom and volumes by 1.5% on average. Its competing phases and elements may have used any of our builds. Put on one zero, their energies agreed within 0.13 meV per atom in nine of ten, but about one magnetic run in fifty ended in another state."}, "notes": ["A learned potential took the relaxation's first steps, and DFT finished it. No distortion of lower symmetry was looked for, except any that an order of spins or orbitals brings, so the crystal may be unstable against one.", "The hull is built from a list of measured and predicted phases of these elements, in the same method. Most of those were relaxed by a learned potential and then loosely by DFT, which in a few left the potential's cell as it was.", "In our tests the cohesive energies of 22 transition metals missed by 0.4 eV per atom on average, and a compound carries its elements' errors in proportion.", "The states at the Fermi level are averaged over about 0.1 eV.", "A label such as Li1 counts that element's sites, in the structure's order.", "The formation energy is relative to bcc Li and fcc Pd (ferromagnetic in r²SCAN, unlike the real metal; the moments lower that metal by about 10 meV per Pd atom).", "Our list of phases has no other structure of this formula, so none was compared."], "values": {"formation_energy_eV_per_atom": -0.363, "energy_above_hull_meV_per_atom": 21, "cohesive_energy_eV_per_atom": 3.02, "band_gap_eV": 0.0, "states_at_fermi_level_per_eV_per_atom": 0.22, "unenhanced_sommerfeld_coefficient_mJ_per_K2_per_mol_of_atoms": 0.53, "density_g_per_cm3": 6.14, "volume_Å3_per_atom": 13.41, "magnetic_order": "none", "dimensions_of_bonding": 3, "is_polar": false, "nearest_neighbours_Å": {"Li–Pd": 2.54}, "neighbours": {"Li1": "4 Pd at 2.54 Å and 9 Li (4 at 2.76, 1 at 2.92 and 4 at 2.98 Å)", "Li2": "8 Pd (4 at 2.57 and 4 at 2.59 Å) and 6 Li (1 at 2.92, 1 at 2.95 and 4 at 2.98 Å)", "Pd1": "8 Li at 2.57 Å and 6 Pd at 2.98 Å", "Pd2": "8 Li (4 at 2.54 and 4 at 2.59 Å) and 5 Pd at 2.98 Å"}, "lowest_mixture_of_other_formulas": [{"formula": "LiPd", "space_group": "P-6m2", "share_of_atoms": 0.571, "formation_energy_eV_per_atom": -0.413, "structure_is_from": "the Materials Project"}, {"formula": "Li2Pd", "space_group": "C2/m", "share_of_atoms": 0.429, "formation_energy_eV_per_atom": -0.347, "structure_is_from": "Alexandria"}], "energy_above_that_mixture_meV_per_atom": 21}, "structure": {"cell": {"a": 2.981, "c": 21.128}, "sites": [["Li", "4e", 0, 0, 0.2921], ["Li", "4e", 0, 0, 0.4302], ["Pd", "2a", 0, 0, 0], ["Pd", "4e", 0, 0, 0.1411]], "relaxed_in": "r²SCAN", "before_relaxation": {"source": "a calculated one from the Alexandria database", "space_group": "I4/mmm", "cell": {"a": 3.014, "c": 21.113}, "sites": [["Li", "4e", 0, 0, 0.2897], ["Li", "4e", 0, 0, 0.4289], ["Pd", "2a", 0, 0, 0], ["Pd", "4e", 0, 0, 0.1435]]}}, "notes_on_the_results": {"notes": ["The Li₂Pd in the mixture lies 5 meV per atom below a measured form, which is in space group P6/mmm (COD 1538637).", "The relaxed crystal is itself among the listed phases, one from Alexandria.", "No lower state came from starting with parallel spins."]}, "run_times": {"relaxation_and_ground_state": ["The learned potential PET-MAD, first guess at the structure, which DFT may not use (7 atoms): 12 s on 4 vCPUs (AMD EPYC).", "r²SCAN single point, 5 runs (7 atoms): from 3 s (324 k-points, light settings) to 14 s (1,152 k-points) on 4 vCPUs, summing to 39 s.", "r²SCAN relaxation (7 atoms, 400 k-points, 7 steps): 9 s on 4 vCPUs (AMD EPYC 9R45).", "r²SCAN single point with band energies (7 atoms, 484 k-points, bands at 218 k-points): 24 s on 4 vCPUs (Intel Xeon Platinum 8124M).", "Together these used 5.6 vCPU-minutes."]}}